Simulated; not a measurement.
{"material": "amorphous SiO₂/largely crystalline HfO₂ with an oxide layer of 50% Ba and 50% Y", "family": "dipole layers between amorphous silica and largely crystalline hafnia", "design": {"dopant": "Y", "codopant": "Ba", "share": 50}, "added_cations_1e14_per_cm2": {"Ba": 3.63, "Y": 3.63}, "method": "Learned potentials made this structure. NEP89 quenched the two films, and PET-MAD relaxed them, and then, with every mass set to 25 u, melted the middle of the stack at 5000 K, held it at 3200 K for 4.5 ps, cooled it to 1400 K in 9 ps and then to 100 K, and relaxed it. r²SCAN at 500 eV (PAW, Γ point, dipole correction) then relaxed it for up to 12 steps, towards 0.12 eV/Å. Atoms tagged 0 stayed where the potentials put them, and those tagged 2 moved as one body. The undoped stacks' and crystalline oxides' values were calculated beforehand in the DFT code, with the same PAW files. A threshold shift is the vacuum step of a blank, which is the same stack with a layer of HfO₂, less this stack's.", "check_against_measurements": "This method missed its check: for six elements, differences between mean shifts were 0.32 V off, where 0.25 was allowed and predicting no change gives 0.44. That supports a large change's direction, and not its size. The other quantities are unchecked. No measured shift was compared for Ba. Measured with Y alone, in other stacks: −0.14 V for 0.1 nm of its oxide, and −0.22 V for 0.7 nm (Zheng et al., IEEE Transactions on Electron Devices, 2022).", "limits": "There is no silicon channel, gate metal or fixed charge, and the layer was put at the interface by hand. The potentials have no explicit long-range electrostatics. PET-MAD's energies favour large dipoles more than r²SCAN's do, so it probably exaggerates differences between layers. The slab's free faces can set its gap. The melt's height is fixed by an assumed volume for each oxide, which the added thickness mostly repeats.", "note": "This is one small glass. Its step scatters from glass to glass by 0.6 to 1.2 V, depending on the layer, so only the mean of many is a prediction. A state's shares are as the DFT code divides it among the atoms, and another division would give other shares.", "zero_of_the_shifts": "The blank only adds HfO₂ to HfO₂, which should shift nothing, yet its vacuum step lies 0.26 ± 0.05 V from that of the stack with no layer, for an unknown cause. So the zero of these shifts is unsure by about that much, and those from the blank were mostly more negative than the measured ones.", "threshold_shift_of_all_cells_V": {"mean": -1.091, "standard_error": 0.063, "cells": 128, "mean_from_the_stack_with_no_layer": -0.827}, "r2SCAN": {"vacuum_step_hafnia_less_silica_eV": -0.007, "slab_gap_eV": 3.859, "highest_filled_state_shares": {"Si": 0.0, "O": 0.94, "Hf": 0.04, "Ba": 0.02, "Y": 0.0}, "lowest_empty_state_shares": {"Si": 0.2, "O": 0.7, "Hf": 0.03, "Ba": 0.04, "Y": 0.05}, "threshold_shift_V": -1.594, "largest_force_left_eV_per_angstrom": 0.065, "dopants": {"Ba": {"effective_coordination_number": 6.12, "oxygen_bond_angstrom": 2.718, "share_of_its_oxygens_on_Si": 0.43, "share_of_its_oxygens_on_Hf": 0.52}, "Y": {"effective_coordination_number": 4.92, "oxygen_bond_angstrom": 2.244, "share_of_its_oxygens_on_Si": 0.33, "share_of_its_oxygens_on_Hf": 0.53}}, "Si_O_Si_bridges": 45, "oxygens_on_one_Si": 6, "O_O_bonds": 0}, "structure_from_the_learned_potentials": {"cell_angstrom": [10.5, 10.5, 29.0], "elements": "Si Si Si Si O Si O O O O O O O O Si O Si O O O O Si Si O Si O Si Si O Si O Si O O Si O O Si Si O Si O O O Si O Si O O O O O O O O Si O O O Si O O O O O O Si O O O Si O O O O Hf Hf Hf O O Hf O Hf O Hf O O Hf O O Hf Hf O O Hf Hf O O Hf Hf O O O O Hf O O Hf O Hf O O Hf O O O O O O O Hf O O O O Hf Hf O O O O O Hf Hf O O O O O O O O Hf Hf O O Ba Y O O Y O O Y O O Ba O Ba Y Ba O", "tags": "101101010100101010011001100100000010100100011100110111110010110101011110122222222111122111122121111111221112212121212212111211212211122212122222111111111111111111", "positions_angstrom": [[4.798, 10.26, 11.522], [0.029, 0.477, 6.014], [5.013, 2.843, 12.038], [1.28, 1.036, 9.642], [0.359, 4.674, 5.374], [9.083, 2.328, 10.751], [9.82, 3.483, 7.397], [8.181, 1.099, 11.268], [0.684, 6.24, 7.584], [3.597, 9.478, 12.334], [0.181, 1.954, 5.362], [3.672, 9.9, 7.666], [9.896, 7.729, 9.829], [10.15, 7.222, 5.386], [4.438, 4.107, 9.26], [7.643, 7.976, 5.463], [10.256, 6.364, 8.941], [6.54, 6.491, 7.262], [8.519, 3.264, 5.094], [4.274, 10.102, 10.006], [0.83, 5.806, 10.07], [5.299, 6.483, 8.273], [2.772, 0.63, 7.064], [4.041, 3.736, 12.96], [7.86, 10.055, 10.95], [7.267, 3.893, 7.316], [9.726, 9.904, 8.535], [2.426, 6.271, 10.25], [4.418, 3.445, 7.765], [9.18, 8.419, 5.89], [9.658, 9.838, 5.214], [4.358, 3.107, 6.195], [4.987, 6.878, 5.183], [2.139, 1.494, 8.292], [7.907, 3.138, 13.339], [1.559, 10.446, 6.222], [1.001, 8.862, 11.775], [0.732, 6.16, 5.954], [6.57, 6.749, 5.673], [5.231, 7.994, 8.852], [3.713, 6.039, 5.846], [9.44, 8.628, 7.509], [3.912, 6.239, 7.45], [4.794, 3.061, 10.426], [3.9, 8.909, 8.985], [2.725, 6.312, 11.831], [8.556, 4.02, 8.271], [9.779, 0.637, 7.458], [4.821, 1.227, 12.204], [8.014, 2.079, 14.546], [2.232, 6.563, 5.453], [0.069, 2.037, 10.13], [5.555, 5.306, 9.334], [6.348, 9.721, 11.441], [8.321, 3.196, 9.63], [10.087, 8.092, 11.432], [7.074, 5.351, 5.023], [8.817, 5.601, 8.594], [9.167, 3.128, 12.168], [9.993, 3.36, 5.785], [8.252, 4.546, 14.053], [2.094, 0.752, 11.008], [3.708, 4.437, 5.498], [0.61, 10.072, 9.329], [3.584, 1.677, 6.106], [1.586, 0.164, 13.593], [7.146, 3.866, 5.691], [3.077, 4.908, 9.614], [2.793, 7.754, 9.521], [8.343, 9.967, 9.4], [2.042, 10.104, 12.19], [5.812, 2.971, 5.461], [4.016, 2.834, 19.669], [0.751, 6.727, 23.924], [7.755, 6.726, 23.917], [4.254, 0.108, 22.447], [6.004, 2.772, 23.547], [7.754, 0.11, 22.448], [6.004, 4.243, 22.154], [9.506, 6.771, 21.962], [9.503, 2.772, 23.554], [0.642, 7.662, 17.26], [3.704, 7.646, 16.913], [9.124, 1.862, 17.524], [9.342, 6.889, 16.884], [6.005, 6.77, 21.961], [9.505, 4.243, 22.163], [4.118, 4.554, 18.45], [3.169, 3.673, 16.952], [2.418, 9.233, 16.449], [9.536, 1.242, 19.41], [7.754, 5.358, 22.444], [7.75, 3.92, 23.974], [7.73, 5.64, 17.003], [0.754, 5.36, 22.45], [6.83, 6.196, 18.749], [6.085, 4.102, 18.793], [10.115, 4.844, 17.831], [2.289, 6.764, 19.921], [2.377, 1.629, 19.872], [3.948, 5.585, 20.276], [0.504, 2.733, 19.713], [2.501, 1.523, 21.964], [2.503, 9.496, 22.163], [9.681, 4.341, 19.709], [9.815, 9.833, 18.383], [0.761, 0.237, 20.33], [0.752, 0.11, 22.45], [6.006, 1.52, 21.964], [5.12, 9.561, 18.998], [2.5, 6.774, 21.966], [5.107, 9.091, 17.039], [4.254, 5.358, 22.446], [0.776, 8.179, 19.936], [4.256, 6.725, 23.92], [6.047, 6.745, 13.485], [9.503, 9.494, 22.158], [4.255, 3.918, 23.972], [4.021, 0.214, 20.326], [6.005, 9.492, 22.157], [6.137, 2.373, 19.849], [6.125, 0.853, 18.62], [7.965, 5.345, 20.277], [0.753, 1.477, 23.925], [10.194, 5.933, 15.279], [9.338, 8.672, 20.048], [2.504, 2.772, 23.55], [8.174, 10.371, 20.314], [7.752, 9.168, 23.975], [0.751, 9.17, 23.975], [0.766, 5.441, 20.351], [8.606, 7.388, 18.76], [1.354, 9.369, 18.236], [2.503, 8.022, 23.551], [4.254, 9.167, 23.974], [0.754, 3.92, 23.977], [8.615, 8.188, 15.534], [7.754, 1.477, 23.924], [2.596, 6.012, 18.08], [4.253, 1.476, 23.919], [2.504, 4.244, 22.161], [9.503, 1.523, 21.968], [6.004, 8.02, 23.547], [9.503, 8.021, 23.548], [9.872, 6.885, 12.472], [0.636, 3.359, 15.317], [2.569, 1.491, 15.64], [1.496, 5.042, 16.451], [3.218, 8.416, 18.882], [6.207, 8.045, 19.44], [4.192, 5.914, 13.44], [3.008, 6.546, 15.257], [6.554, 3.181, 12.45], [8.08, 6.722, 13.917], [8.833, 9.089, 11.815], [2.11, 0.768, 18.117], [0.916, 8.324, 14.618], [8.175, 2.719, 19.916], [7.64, 0.028, 16.405], [9.105, 3.577, 16.099], [0.666, 4.574, 12.926], [5.076, 6.237, 17.615]]}, "structure_after_r2SCAN": {"cell_angstrom": [10.5, 10.5, 29.0], "elements": "Si Si Si Si O Si O O O O O O O O Si O Si O O O O Si Si O Si O Si Si O Si O Si O O Si O O Si Si O Si O O O Si O Si O O O O O O O O Si O O O Si O O O O O O Si O O O Si O O O O Hf Hf Hf O O Hf O Hf O Hf O O Hf O O Hf Hf O O Hf Hf O O Hf Hf O O O O Hf O O Hf O Hf O O Hf O O O O O O O Hf O O O O Hf Hf O O O O O Hf Hf O O O O O O O O Hf Hf O O Ba Y O O Y O O Y O O Ba O Ba Y Ba O", "tags": "101101010100101010011001100100000010100100011100110111110010110101011110122222222111122111122121111111221112212121212212111211212211122212122222111111111111111111", "positions_angstrom": [[4.861, 10.269, 11.504], [0.029, 0.477, 6.014], [5.191, 2.84, 12.006], [1.277, 1.027, 9.607], [0.359, 4.674, 5.374], [9.113, 2.325, 10.706], [9.82, 3.483, 7.397], [8.21, 1.112, 11.255], [0.684, 6.24, 7.584], [3.631, 9.536, 12.313], [0.181, 1.954, 5.362], [3.672, 9.9, 7.666], [9.924, 7.725, 9.834], [10.15, 7.222, 5.386], [4.487, 4.088, 9.265], [7.643, 7.976, 5.463], [10.273, 6.363, 8.955], [6.54, 6.491, 7.262], [8.519, 3.264, 5.094], [4.329, 10.108, 9.99], [0.887, 5.807, 10.048], [5.299, 6.483, 8.273], [2.772, 0.63, 7.064], [4.204, 3.749, 12.876], [7.909, 10.058, 10.957], [7.267, 3.893, 7.316], [9.726, 9.904, 8.535], [2.48, 6.277, 10.224], [4.418, 3.445, 7.765], [9.18, 8.419, 5.89], [9.658, 9.838, 5.214], [4.358, 3.107, 6.195], [4.987, 6.878, 5.183], [2.139, 1.494, 8.292], [8.131, 3.164, 13.296], [1.559, 10.446, 6.222], [1.076, 8.917, 11.679], [0.732, 6.16, 5.954], [6.57, 6.749, 5.673], [5.248, 7.994, 8.846], [3.713, 6.039, 5.846], [9.44, 8.628, 7.509], [3.912, 6.239, 7.45], [4.958, 3.04, 10.387], [3.923, 8.917, 8.979], [2.87, 6.365, 11.779], [8.556, 4.02, 8.271], [9.779, 0.637, 7.458], [4.951, 1.234, 12.191], [8.337, 2.077, 14.44], [2.232, 6.563, 5.453], [0.065, 2.018, 10.04], [5.571, 5.319, 9.34], [6.397, 9.702, 11.427], [8.304, 3.172, 9.604], [10.153, 8.113, 11.442], [7.074, 5.351, 5.023], [8.817, 5.601, 8.594], [9.31, 3.156, 12.07], [9.993, 3.36, 5.785], [8.572, 4.543, 13.997], [2.153, 0.803, 10.936], [3.708, 4.437, 5.498], [0.63, 10.056, 9.293], [3.584, 1.677, 6.106], [1.617, 0.248, 13.512], [7.146, 3.866, 5.691], [3.118, 4.87, 9.636], [2.812, 7.757, 9.473], [8.352, 9.973, 9.393], [2.072, 10.176, 12.127], [5.812, 2.971, 5.461], [4.766, 2.922, 19.374], [1.502, 6.846, 23.595], [8.505, 6.846, 23.588], [5.005, 0.227, 22.117], [6.754, 2.892, 23.218], [8.504, 0.229, 22.119], [6.754, 4.362, 21.825], [10.256, 6.89, 21.632], [10.253, 2.891, 23.224], [1.441, 7.62, 17.028], [4.374, 7.689, 16.589], [9.804, 1.888, 17.234], [10.093, 6.963, 16.733], [6.755, 6.89, 21.632], [10.255, 4.362, 21.834], [4.84, 4.601, 18.12], [3.826, 3.671, 16.683], [3.073, 9.272, 16.096], [10.27, 1.305, 19.093], [8.505, 5.477, 22.115], [8.5, 4.039, 23.645], [8.342, 5.876, 16.593], [1.504, 5.479, 22.12], [7.494, 6.294, 18.445], [6.831, 4.166, 18.413], [10.679, 4.906, 17.6], [3.028, 6.831, 19.599], [3.113, 1.72, 19.538], [4.727, 5.68, 19.936], [1.24, 2.808, 19.354], [3.251, 1.642, 21.635], [3.253, 9.615, 21.834], [10.378, 4.392, 19.5], [10.57, 9.874, 18.079], [1.512, 0.33, 20.002], [1.502, 0.229, 22.121], [6.756, 1.639, 21.635], [5.797, 9.657, 18.635], [3.25, 6.893, 21.637], [5.774, 9.156, 16.683], [5.004, 5.478, 22.116], [1.535, 8.269, 19.643], [5.006, 6.844, 23.591], [6.385, 6.825, 13.51], [10.253, 9.614, 21.829], [5.005, 4.037, 23.643], [4.739, 0.299, 19.99], [6.755, 9.611, 21.828], [6.865, 2.456, 19.526], [6.837, 0.934, 18.301], [8.654, 5.413, 19.958], [1.504, 1.596, 23.596], [10.787, 5.898, 15.096], [10.105, 8.744, 19.788], [3.254, 2.891, 23.221], [8.92, 10.443, 19.988], [8.503, 9.288, 23.645], [1.501, 9.289, 23.646], [1.498, 5.526, 20.029], [9.298, 7.454, 18.549], [2.087, 9.437, 17.921], [3.253, 8.141, 23.222], [5.005, 9.286, 23.645], [1.504, 4.039, 23.648], [9.374, 8.275, 15.401], [8.504, 1.596, 23.594], [3.315, 6.015, 17.792], [5.003, 1.595, 23.59], [3.254, 4.364, 21.832], [10.253, 1.642, 21.638], [6.754, 8.14, 23.218], [10.253, 8.14, 23.218], [10.01, 6.916, 12.482], [1.167, 3.356, 15.122], [3.111, 1.534, 15.301], [2.121, 5.02, 16.25], [3.936, 8.468, 18.532], [6.862, 8.129, 19.076], [4.573, 5.934, 13.228], [3.544, 6.518, 15.024], [6.714, 3.209, 12.474], [8.368, 6.698, 14.155], [8.92, 9.133, 11.797], [2.893, 0.811, 17.8], [1.501, 8.205, 14.376], [8.904, 2.782, 19.613], [8.316, 0.052, 16.129], [9.656, 3.639, 15.932], [0.897, 4.58, 12.828], [5.764, 6.295, 17.255]]}, "run_times": ["melt and quench of 2 cells with the learned potential PET-MAD, 64 runs (162 atoms): 2,029 to 4,530 s each on 4 vCPUs (AMD EPYC, Intel Xeon).", "r²SCAN relaxation, 128 runs (162 atoms): 105 to 1,453 s each on 16 vCPUs (AMD EPYC, Intel Xeon).", "HSE06 single point, 4 runs (162 atoms): 361 to 460 s each on 16 vCPUs (AMD EPYC)."]}